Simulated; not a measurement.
{"material": "amorphous SiO₂/largely crystalline HfO₂ with an oxide layer of 50% Ca and 50% Po", "family": "dipole layers between amorphous silica and largely crystalline hafnia", "design": {"dopant": "Ca", "codopant": "Po", "share": 50}, "added_cations_1e14_per_cm2": {"Ca": 3.63, "Po": 3.63}, "method": "Learned potentials made this structure. NEP89 quenched the two films, and PET-MAD relaxed them, and then, with every mass set to 25 u, melted the middle of the stack at 5000 K, held it at 3200 K for 4.5 ps, cooled it to 1400 K in 9 ps and then to 100 K, and relaxed it. r²SCAN at 500 eV (PAW, Γ point, dipole correction) then relaxed it for up to 12 steps, towards 0.12 eV/Å. Atoms tagged 0 stayed where the potentials put them, and those tagged 2 moved as one body. The undoped stacks' and crystalline oxides' values were calculated beforehand in the DFT code, with the same PAW files. A threshold shift is the vacuum step of a blank, which is the same stack with a layer of HfO₂, less this stack's.", "check_against_measurements": "This method missed its check: for six elements, differences between mean shifts were 0.32 V off, where 0.25 was allowed and predicting no change gives 0.44. That supports a large change's direction, and not its size. The other quantities are unchecked. No measured shift was compared for Ca. No measured shift was compared for Po.", "limits": "There is no silicon channel, gate metal or fixed charge, and the layer was put at the interface by hand. The potentials have no explicit long-range electrostatics. PET-MAD's energies favour large dipoles more than r²SCAN's do, so it probably exaggerates differences between layers. The slab's free faces can set its gap. The melt's height is fixed by an assumed volume for each oxide, which the added thickness mostly repeats.", "note": "This is one small glass. Its step scatters from glass to glass by 0.6 to 1.2 V, depending on the layer, so only the mean of many is a prediction. A state's shares are as the DFT code divides it among the atoms, and another division would give other shares.", "zero_of_the_shifts": "The blank only adds HfO₂ to HfO₂, which should shift nothing, yet its vacuum step lies 0.26 ± 0.05 V from that of the stack with no layer, for an unknown cause. So the zero of these shifts is unsure by about that much, and those from the blank were mostly more negative than the measured ones.", "threshold_shift_of_all_cells_V": {"mean": -0.968, "standard_error": 0.074, "cells": 127, "mean_from_the_stack_with_no_layer": -0.707}, "r2SCAN": {"vacuum_step_hafnia_less_silica_eV": -0.366, "slab_gap_eV": 2.945, "highest_filled_state_shares": {"Si": 0.0, "O": 0.95, "Hf": 0.05, "Po": 0.0, "Ca": 0.0}, "lowest_empty_state_shares": {"Si": 0.02, "O": 0.47, "Hf": 0.03, "Po": 0.46, "Ca": 0.02}, "threshold_shift_V": -1.03, "largest_force_left_eV_per_angstrom": 0.259, "dopants": {"Ca": {"effective_coordination_number": 5.24, "oxygen_bond_angstrom": 2.406, "share_of_its_oxygens_on_Si": 0.67, "share_of_its_oxygens_on_Hf": 0.39}, "Po": {"effective_coordination_number": 3.47, "oxygen_bond_angstrom": 2.064, "share_of_its_oxygens_on_Si": 0.38, "share_of_its_oxygens_on_Hf": 0.54}}, "Si_O_Si_bridges": 38, "oxygens_on_one_Si": 20, "O_O_bonds": 0}, "structure_from_the_learned_potentials": {"cell_angstrom": [10.5, 10.5, 29.0], "elements": "Si O O Si O O O O O O O O O O Si O O O O Si O Si O Si O O O Si O O Si O Si Si O O O O O Si O O Si Si Si Si Si O O O O O O Si Si O O O Si Si Si Si O O O O O O Si Si O O O O Hf O O Hf Hf O O Hf O O O O O Hf Hf O O Hf Hf O O Hf O O O O O Hf O O O Hf Hf Hf O O Hf O O O Hf O O O O O O O O Hf O Hf Hf Hf Hf O O O O O O O O Hf Hf Hf Hf O O O O Po O O O O Po Ca Po O O O O Ca O Ca Po O O Ca", "tags": "10011111001101001000000010101101100110010001010000011001001111001111100122122122222111111222112121112121222112121222112211221121211122121222111111111111111111111111", "positions_angstrom": [[5.674, 5.383, 9.849], [6.033, 1.217, 6.264], [3.886, 8.082, 8.58], [7.628, 8.51, 17.742], [7.604, 7.406, 14.53], [1.746, 6.196, 11.874], [9.903, 0.707, 9.884], [6.981, 4.465, 10.302], [4.447, 2.524, 7.99], [1.002, 2.716, 5.227], [5.646, 3.856, 16.635], [6.969, 1.812, 10.238], [8.086, 0.843, 7.949], [3.885, 7.591, 11.677], [3.244, 1.565, 8.52], [6.092, 9.52, 7.796], [1.756, 7.93, 9.885], [9.304, 9.105, 7.998], [6.905, 5.936, 5.992], [1.547, 9.244, 5.831], [5.449, 5.414, 8.243], [9.769, 4.477, 8.459], [0.288, 3.91, 7.359], [2.596, 6.413, 5.954], [5.909, 0.454, 12.105], [10.462, 9.365, 5.552], [7.732, 9.82, 10.095], [6.982, 0.121, 6.966], [4.875, 6.311, 16.744], [4.362, 4.914, 10.598], [2.14, 1.703, 5.842], [9.036, 2.979, 11.266], [5.389, 8.036, 11.219], [4.805, 9.402, 8.767], [7.857, 9.764, 5.898], [8.718, 3.25, 8.736], [5.848, 5.29, 14.375], [8.753, 5.523, 7.769], [1.642, 5.239, 5.356], [4.98, 5.011, 15.744], [5.622, 3.816, 6.091], [9.032, 7.354, 5.935], [8.516, 5.862, 6.205], [7.187, 0.456, 11.159], [4.952, 2.414, 6.44], [9.747, 1.405, 11.385], [9.152, 8.893, 6.363], [4.192, 6.049, 5.934], [2.104, 0.169, 5.29], [2.278, 7.878, 5.249], [9.487, 4.816, 5.344], [2.778, 2.079, 9.954], [1.699, 8.737, 12.553], [5.515, 5.344, 6.607], [2.284, 7.912, 8.331], [5.199, 9.372, 10.317], [2.138, 6.531, 7.509], [2.01, 1.713, 7.478], [8.833, 10.333, 8.995], [1.317, 8.59, 14.154], [2.232, 7.644, 11.454], [7.867, 3.13, 10.07], [3.814, 0.082, 8.358], [1.738, 9.137, 7.434], [0.079, 4.899, 9.764], [8.506, 0.651, 12.119], [6.081, 6.881, 10.329], [6.144, 1.116, 17.927], [6.496, 8.524, 14.056], [0.465, 4.179, 5.769], [3.65, 2.209, 5.492], [6.402, 8.304, 12.436], [7.256, 10.021, 23.707], [2.008, 3.01, 23.724], [4.673, 10.04, 18.601], [2.009, 10.015, 23.712], [4.452, 6.507, 23.773], [1.904, 8.209, 19.536], [5.881, 3.01, 22.233], [9.696, 3.014, 23.77], [7.256, 3.018, 23.7], [0.636, 10.016, 22.24], [9.697, 6.517, 23.764], [2.108, 3.784, 12.116], [3.069, 9.828, 19.847], [8.914, 4.965, 13.882], [3.965, 4.43, 19.025], [2.427, 0.839, 15.816], [4.966, 2.834, 18.253], [2.008, 6.517, 23.723], [4.452, 3.005, 23.768], [0.638, 3.017, 22.249], [1.895, 4.912, 19.591], [3.151, 2.606, 16.887], [10.021, 4.765, 21.955], [5.699, 1.152, 13.914], [2.044, 8.263, 21.76], [9.036, 1.593, 18.63], [3.89, 0.621, 14.41], [2.351, 7.674, 15.022], [7.293, 8.265, 21.755], [10.139, 10.088, 17.895], [10.019, 8.266, 21.949], [5.988, 10.123, 20.13], [2.047, 4.768, 21.767], [8.551, 8.266, 23.337], [3.3, 1.258, 23.346], [7.297, 1.096, 19.611], [0.558, 6.471, 20.094], [7.294, 4.773, 21.751], [3.915, 8.12, 16.13], [4.451, 10.008, 23.771], [8.761, 8.851, 16.524], [9.697, 10.016, 23.763], [8.547, 1.265, 23.334], [7.291, 1.266, 21.749], [0.557, 10.066, 20.003], [1.274, 10.017, 14.882], [10.02, 1.268, 21.95], [4.764, 1.258, 21.949], [3.081, 6.55, 20.025], [0.755, 8.462, 17.9], [4.77, 4.762, 21.958], [3.3, 8.257, 23.346], [3.46, 4.874, 15.154], [4.686, 6.327, 18.871], [8.548, 4.765, 23.338], [1.951, 3.914, 16.122], [5.882, 10.011, 22.238], [1.18, 3.022, 20.014], [6.232, 2.812, 19.904], [0.545, 1.552, 12.231], [2.044, 1.27, 21.761], [4.768, 8.259, 21.955], [6.059, 8.772, 17.541], [7.258, 6.516, 23.716], [6.117, 6.551, 20.104], [0.638, 6.516, 22.246], [5.887, 6.512, 22.243], [3.303, 4.758, 23.351], [1.932, 1.126, 19.623], [8.311, 9.519, 18.866], [3.817, 1.439, 19.067], [1.319, 0.782, 17.703], [5.07, 8.028, 14.592], [9.195, 6.991, 15.634], [7.987, 6.938, 17.925], [1.709, 5.163, 17.638], [6.748, 10.023, 14.529], [7.219, 2.496, 14.516], [2.676, 1.935, 12.562], [0.03, 4.777, 12.072], [8.794, 2.419, 16.654], [1.923, 2.423, 14.534], [3.765, 10.066, 16.71], [9.579, 0.702, 16.187], [10.465, 3.463, 16.338], [3.728, 5.202, 12.792], [10.359, 7.823, 14.174], [2.34, 4.317, 9.839], [7.174, 4.119, 13.306], [4.717, 2.871, 13.106], [3.679, 8.052, 18.233], [8.407, 6.766, 20.126]]}, "structure_after_r2SCAN": {"cell_angstrom": [10.5, 10.5, 29.0], "elements": "Si O O Si O O O O O O O O O O Si O O O O Si O Si O Si O O O Si O O Si O Si Si O O O O O Si O O Si Si Si Si Si O O O O O O Si Si O O O Si Si Si Si O O O O O O Si Si O O O O Hf O O Hf Hf O O Hf O O O O O Hf Hf O O Hf Hf O O Hf O O O O O Hf O O O Hf Hf Hf O O Hf O O O Hf O O O O O O O O Hf O Hf Hf Hf Hf O O O O O O O O Hf Hf Hf Hf O O O O Po O O O O Po Ca Po O O O O Ca O Ca Po O O Ca", "tags": "10011111001101001000000010101101100110010001010000011001001111001111100122122122222111111222112121112121222112121222112211221121211122121222111111111111111111111111", "positions_angstrom": [[5.694, 5.321, 9.857], [6.033, 1.217, 6.264], [3.886, 8.082, 8.58], [7.351, 7.747, 17.495], [7.764, 7.057, 14.054], [1.828, 5.995, 11.627], [9.921, 0.669, 9.814], [7.033, 4.436, 10.326], [4.447, 2.524, 7.99], [1.002, 2.716, 5.227], [5.388, 2.97, 16.527], [7.014, 1.808, 10.362], [8.086, 0.843, 7.949], [3.815, 7.578, 11.591], [3.244, 1.565, 8.52], [6.092, 9.52, 7.796], [1.687, 7.925, 9.84], [9.304, 9.105, 7.998], [6.905, 5.936, 5.992], [1.547, 9.244, 5.831], [5.449, 5.414, 8.243], [9.769, 4.477, 8.459], [0.288, 3.91, 7.359], [2.596, 6.413, 5.954], [6.011, 0.307, 12.203], [10.462, 9.365, 5.552], [7.744, 9.806, 10.1], [6.982, 0.121, 6.966], [4.687, 5.512, 16.695], [4.433, 4.828, 10.694], [2.14, 1.703, 5.842], [9.174, 2.91, 11.236], [5.332, 7.979, 11.141], [4.805, 9.402, 8.767], [7.857, 9.764, 5.898], [8.724, 3.232, 8.727], [5.968, 4.736, 14.588], [8.753, 5.523, 7.769], [1.642, 5.239, 5.356], [4.849, 4.227, 15.695], [5.622, 3.816, 6.091], [9.032, 7.354, 5.935], [8.516, 5.862, 6.205], [7.244, 0.4, 11.213], [4.952, 2.414, 6.44], [9.808, 1.325, 11.315], [9.152, 8.893, 6.363], [4.192, 6.049, 5.934], [2.104, 0.169, 5.29], [2.278, 7.878, 5.249], [9.487, 4.816, 5.344], [2.791, 2.053, 9.97], [1.504, 8.404, 12.514], [5.515, 5.344, 6.607], [2.284, 7.912, 8.331], [5.195, 9.367, 10.313], [2.138, 6.531, 7.509], [2.01, 1.713, 7.478], [8.821, 10.315, 8.977], [1.259, 7.89, 14.069], [2.184, 7.515, 11.345], [7.937, 3.107, 10.096], [3.814, 0.082, 8.358], [1.738, 9.137, 7.434], [0.047, 4.887, 9.785], [8.594, 0.607, 12.117], [6.052, 6.854, 10.246], [5.837, 0.303, 17.808], [6.485, 8.06, 13.966], [0.465, 4.179, 5.769], [3.65, 2.209, 5.492], [6.314, 8.196, 12.365], [6.911, 9.153, 23.554], [1.664, 2.142, 23.571], [4.342, 9.254, 18.491], [1.664, 9.146, 23.559], [4.107, 5.639, 23.62], [1.562, 7.386, 19.364], [5.536, 2.142, 22.08], [9.351, 2.146, 23.617], [6.911, 2.149, 23.548], [0.291, 9.147, 22.088], [9.353, 5.649, 23.611], [2.06, 3.661, 12.344], [2.735, 9.007, 19.706], [8.784, 4.552, 13.972], [3.674, 3.599, 18.952], [2.197, 0.135, 15.733], [4.668, 2.014, 18.201], [1.663, 5.649, 23.57], [4.107, 2.137, 23.615], [0.293, 2.148, 22.096], [1.578, 4.088, 19.474], [2.838, 1.89, 16.8], [9.676, 3.897, 21.802], [5.625, 0.686, 14.07], [1.7, 7.394, 21.608], [8.784, 0.743, 18.551], [3.745, 0.23, 14.318], [2.53, 7.032, 14.637], [6.948, 7.396, 21.603], [9.824, 9.307, 17.676], [9.674, 7.398, 21.796], [5.68, 9.253, 19.968], [1.703, 3.899, 21.615], [8.206, 7.397, 23.185], [2.955, 0.389, 23.193], [7.019, 0.22, 19.473], [0.224, 5.624, 19.923], [6.949, 3.904, 21.599], [3.97, 7.413, 16.021], [4.106, 9.139, 23.618], [8.496, 8.149, 16.346], [9.352, 9.147, 23.611], [8.202, 0.397, 23.182], [6.946, 0.398, 21.596], [0.23, 9.215, 19.832], [1.036, 9.194, 14.959], [9.675, 0.4, 21.798], [4.42, 0.39, 21.796], [2.741, 5.75, 19.9], [0.424, 7.658, 17.716], [4.425, 3.893, 21.805], [2.955, 7.389, 23.193], [3.365, 4.157, 15.013], [4.335, 5.506, 18.773], [8.203, 3.897, 23.185], [1.762, 3.276, 16.006], [5.537, 9.143, 22.085], [0.84, 2.192, 19.843], [5.939, 1.948, 19.793], [0.683, 1.226, 12.044], [1.699, 0.402, 21.608], [4.423, 7.391, 21.802], [5.776, 8.047, 17.25], [6.913, 5.648, 23.564], [5.801, 5.714, 19.94], [0.294, 5.648, 22.093], [5.542, 5.643, 22.09], [2.958, 3.89, 23.198], [1.584, 0.294, 19.491], [7.984, 8.696, 18.701], [3.48, 0.622, 18.932], [1.046, -0.021, 17.546], [5.174, 7.283, 14.478], [9.002, 6.209, 15.356], [7.643, 6.168, 17.671], [1.587, 4.511, 17.519], [6.566, 9.511, 14.625], [7.305, 1.943, 14.597], [2.591, 1.765, 12.589], [-0.08, 4.879, 12.133], [8.642, 1.777, 16.644], [1.665, 1.785, 14.448], [3.534, 9.327, 16.516], [9.341, 0.088, 16.016], [10.28, 2.855, 16.271], [3.637, 5.28, 12.926], [10.522, 6.786, 14.027], [2.33, 4.28, 10.0], [6.976, 3.501, 13.361], [4.985, 2.573, 13.328], [3.424, 7.279, 18.074], [8.072, 6.121, 19.91]]}, "run_times": ["melt and quench of 2 cells with the learned potential PET-MAD, 64 runs (164 atoms): 1,978 to 8,835 s each on 4 vCPUs (AMD EPYC, Intel Xeon).", "r²SCAN relaxation, 127 runs (164 atoms): 495 to 2,556 s each on 16 vCPUs (AMD EPYC, Intel Xeon).", "HSE06 single point, 4 runs (164 atoms): 1,406 to 2,789 s each on 16 vCPUs (Intel Xeon)."]}